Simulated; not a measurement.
{"formula": "Sr5InAl2", "space_group": "I4/mcm", "property": "magnetic moments under pressure", "method": {"name": "r²SCAN, from cells of slightly less and more volume with the shape and atoms relaxed, at 0 K", "program": "dft", "known_error": "In our tests of r²SCAN on three strongly magnetic metals, the net moment's fall with pressure was within 12% of the measured one in two of them, but three times too small in YFe₂, and in 29 crystals whose d ln m/d ln V was 1 or more, another meta-GGA found no magnetic order in half, and typically differed by a factor of two in the rest."}, "caution": "The crystal's structure or ground state is in some doubt; see the notes after the results.", "structure": {"cell": {"a": 8.619, "c": 16.52}, "sites": [["Sr", "4c", 0, 0, 0], ["Sr", "16l", 0.1781, 0.6781, 0.1433], ["In", "4a", 0, 0, 0.25], ["Al", "8h", 0.3957, 0.8957, 0]], "relaxed_in": "r²SCAN", "starting_structure": "a calculated one from the Alexandria database"}, "values": {"log_moment_slope_with_log_volume": -0.01, "hydrostatic_bulk_modulus_GPa": 24.2}, "ground_state": {"method": "r²SCAN", "program": "dft", "energy_above_hull_meV_per_atom": 23, "magnetic_order": "ferromagnetic", "kind_of_order_is_decided_in_this_method": false}, "notes_on_the_results": {"notes": ["With 2% less and more volume (steps of 0.02 in ln V), and the shape and atoms relaxed, in the same magnetic order, the pressure changes by +0.50 and −0.47 GPa, which is a bulk modulus of 24.2 GPa. Each 1% of volume changes a by 0.31% and c by 0.38%.", "The integral of the spin density's size, which is 0.17 μB per atom, changes by +0.30% when squeezed and by +0.27% when stretched, so d ln m/d ln V is −0.01. The net moment changes by +0.014 and −0.013 μB per formula unit.", "The remaining notes are on the crystal's structure and ground state.", "DFT often gives a metal weak moments that the real one lacks, so this one's may not be real."]}, "run_times": {"this_property": ["r²SCAN relaxation in a fixed cell, 7 runs (16 atoms, 147 k-points, spin-polarised): from 23 s (1 step) to 45 s (3 steps) on 16 vCPUs (AMD EPYC), summing to 3.8 min."]}}